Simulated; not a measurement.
{"formula": "VP2O7", "space_group": "P2_1", "property": "a calculation that gave no result", "of": {"calculation": "a core-hole calculation", "settings": {"element": "O", "functional": "r2scan+u"}}, "method": {"name": "a core-hole calculation in r²SCAN+U, for the crystal as relaxed in r²SCAN+U (U = 1 eV on V)", "program": "dft"}, "notes": ["The remaining notes are on the crystal's structure and ground state.", "r²SCAN+U can choose the wrong magnetic order, or give one to a crystal that really has none.", "A U can give moments to a compound with one d electron that really has none, as it does the metal SrVO₃, and VO₂, whose ions really pair."], "caution": "The crystal's structure or ground state is in some doubt; see the notes after the results.", "structure": {"cell": {"a": 4.803, "b": 7.908, "c": 6.891, "beta": 105.98}, "sites": [["V", "2a", 0.2122, 0, 0.2263], ["P", "2a", 0.2335, 0.2689, 0.602], ["P", "2a", 0.3927, 0.6822, 0.0094], ["O", "2a", 0.0294, 0.8251, 0.3296], ["O", "2a", 0.1358, 0.1669, 0.4111], ["O", "2a", 0.1559, 0.5511, 0.9634], ["O", "2a", 0.2799, 0.8604, 0.0145], ["O", "2a", 0.4111, 0.1391, 0.7687], ["O", "2a", 0.4117, 0.1721, 0.1317], ["O", "2a", 0.4257, 0.4189, 0.5903]], "relaxed_in": "r²SCAN+U (U = 1 eV on V)", "starting_structure": "a measured one from the Crystallography Open Database"}, "ground_state": {"method": "r²SCAN+U", "program": "dft", "energy_above_hull_meV_per_atom": 0, "magnetic_order": "ferromagnetic", "kind_of_order_is_decided_in_this_method": false}, "notes_on_the_results": {"notes": ["The DFT code gave no binding energy, since with the hole the supercell's moments or occupations changed by more than it allows for a hole.", "The remaining notes are on the crystal's structure and ground state.", "The magnetic order is undecided, since the lowest states are too close to rank with confidence.", "The gap depends on the order: in r²SCAN+U and on the same k-points, another state, with opposed spins and no net moment, has a gap that is 0.26 eV wider."]}, "run_times": {"this_calculation": ["r²SCAN+U single point (20 atoms, 32 k-points, spin-polarised): 23 s on 4 vCPUs (AMD EPYC).", "PBEsol+U DFPT permittivity and Born charges with their ground state (20 atoms, 144 k-points, further k-points of its own for the field's response, spin-polarised): 2.4 min on 16 vCPUs (AMD EPYC).", "pydefect, image-charge correction: 1 s on 4 vCPUs (AMD EPYC).", "r²SCAN+U ΔSCF core-level binding energy from a ground state and a core-hole run, with its final state rejected (80 atoms, 8 k-points, spin-polarised): 2.1 min on 16 vCPUs (AMD EPYC).", "Together these used 74 vCPU-minutes."]}}